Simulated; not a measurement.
{"subject": "Diffusion of one Os adatom on Si(100)-(2×1), with one Cl on each dimer atom", "series": ["Adatoms on Si(100)-(2×1), with one Cl on each dimer atom, in which the adatom changes"], "substrate": "The cell has Cl₈H₁₆Si₅₆ and one adatom, in 10.87 × 10.87 Å at 90°, and is 26.4 Å high. The slab was cut from the bulk crystal, with 7 atomic layers and an H-capped back. The lowest 2 layers and their H are held. Its lattice constants are r²SCAN+rVV10's. The clean slab was relaxed in each semilocal method, also from one random shake, which found nothing lower by over 0.02 eV.", "method": {"r²SCAN+rVV10": "Plane-wave PAW in the DFT code, with a cutoff of 570 eV (the middle of a smooth one), 2 × 2 k-points shifted off Γ, Gaussian smearing of 0.01 eV extrapolated to zero, and a dipole correction. Spin is collinear, with a free moment. Each site and saddle is converged to 0.03 eV/Å on DFT's own forces, and each saddle's DFT curvature along its path is negative or nearly zero, unless a doubt says otherwise. Forces had an SCF tolerance of 1e-6 eV an atom, which is looser than the default. Each energy had the default, and the program's search for lower electronic states. Its search took in a site that another search had found, and that proved lower in this method.", "rev-vdW-DF2": "Converged in the same way in the same cell, with a cutoff of 510 eV. r²SCAN+rVV10's points didn't give its barriers, so it had a search of its own, from those paths.", "PBEsol": "Converged in the same way in the same cell, with a cutoff of 510 eV. r²SCAN+rVV10's points didn't give its barriers, so it had a search of its own, from those paths.", "HSE06+D3(BJ)": "Single points on r²SCAN+rVV10's structures, at 510 eV, with the search for lower electronic states. D3 has its published weights, under which its coefficients can jump along a path, so the barriers are HSE06's without it. Only each route's highest saddle was repeated.", "search": "The learned potential PET-MAD-S v1.6.0, corrected to this case's 215 r²SCAN+rVV10 points, proposed the structures. From 14 unlike places it found 12 sites and traced 48 paths between sites. Exchange with the surface's atoms isn't covered. Every energy here is DFT's, but which sites a saddle joins, and the stability of each point in other directions, rest on that corrected potential. Two uncorrected potentials also relaxed starts on and between the surface's caps. DFT tried 1 proposal of theirs, which gave no site under the lowest until then. One more round let routes stop at minima beneath the surface that lie above the lowest site, and gave no clearly lower route on the corrected potential.", "left_out": "The energies have no zero-point or thermal part, and no spin–orbit coupling. The cell is neutral, and the surface has no defects but those named."}, "known_errors": ["Against 87 measured barriers on flat faces, mostly of metals, r²SCAN+rVV10's median error is 26% (0.08 eV), more often too high than too low, which misses our mark of 20%. Between cases that share an adatom or a substrate and differ by over 0.1 eV, it has the right order in 169 of 186 pairs, with a mean error of 47% of the mean difference. The measurements have errors too, and those of different laboratories sometimes differ severalfold. Only 9 of them aren't on metals (Ge(001), Si(001), TiO2(110), graphene), and there the median error is 31% (0.09 eV), or 26% in PBEsol.", "Against 26 measured adsorption energies of metal atoms, nearly all on metals, r²SCAN+rVV10's median error is 26% (0.53 eV; always guessing the measured median gives 15%), and it binds too strongly in 21. That misses our mark of 10%.", "A harder search from other starts, begun on another potential, was made for 19 random cases of this sort (4 slower ones, on the less symmetric faces above all, had not ended, and may do worse). It changed 1 of 18 barriers by over 0.03 eV (+0.12 eV), and 3 more had a value in only one of the searches. Rearranged structures are only met by chance, and it met one over 0.1 eV below the usual search's lowest in 4 of those cases. In one its lowest site was 0.1 eV (3%) lower.", "Thicker or wider slabs of this sort weren't tried with an adatom."], "meanings": "An adsorption energy is from the clean slab and the free atom, and is negative where the atom binds. A barrier for hopping is the highest saddle on the lowest route that was found from the adatom's lowest site to a copy of it, less that site's energy. A structure counts as rearranged, and not as a site, if an atom of the slab has left its place, or if the adatom lies over 2 Å below where it would touch the slab from above (by covalent radii). The capping Cl isn't counted in that height, so a site may lie between the caps or under them. At a site no such Cl has come off the slab.", "doubts": ["Some of these results are doubtful; see the notes after them."], "energies_eV": {"barrier for hopping, in the easiest direction": {"r²SCAN+rVV10": 1.989, "rev-vdW-DF2": 1.789, "PBEsol": 2.061, "HSE06": 1.808}, "adsorption energy": {"r²SCAN+rVV10": -5.849, "rev-vdW-DF2": -6.008, "PBEsol": -6.964, "HSE06+D3(BJ)": -5.331}, "adsorption energy in the rearranged structure": {"r²SCAN+rVV10": -6.173}}, "agreement_between_methods": ["The barrier for hopping spans 0.272 eV among these 4 methods, or 14% of their mean size.", "The adsorption energy spans 1.633 eV among these 4 methods, or 27% of their mean size.", "They agree on the sign of each energy that more than one of them gives."], "routes_in_r²SCAN+rVV10": {"barrier for hopping, in the easiest direction": "Routes of this height span the whole plane. On the corrected potential one of them has 13 moves, of 0.1, 0.1, 1.6, 1.0, 0.7, 1.0, 1.0, 0.6, 1.0, 1.0, 0.7, 1.0 and 1.6 Å, and advances by (5.4, -5.4) Å. A move of under 0.3 Å is the surface's own rearrangement, such as a dimer's flip."}, "sites_and_saddles_in_r²SCAN+rVV10": {"lowest site": {"nearest_neighbours_A": "1 Si at 2.31, 4 Si at 2.44, 1 Si at 2.47, 1 Si at 2.58", "height_over_the_clean_slab's_outermost_atom_A": -2.24, "most_displaced_atom_of_the_slab": "Si, by 1.09 Å, with its neighbours 2 Si at 2.27, 1 Si at 2.34, 1 Os at 2.58 Å", "adatom's_Hirshfeld_moment_muB": 0.0, "highest_filled_and_lowest_empty_level_at_the_sampled_k_points_from_the_vacuum_eV": {"r²SCAN+rVV10": [-6.04, -5.22], "HSE06+D3(BJ)": [-6.35, -5.08]}, "atoms_around_the_adatom_A": "Os 0.00 0.00 0.00; Si 0.20 -0.20 -2.29; Si -0.24 -2.41 0.28; Si 2.41 0.24 0.28; Si 0.27 2.37 0.49; Si -2.37 -0.27 0.49; Si 1.62 -1.62 -0.91; Si -1.82 1.82 -0.22; Cl 0.05 -2.91 2.26; Cl 2.92 -0.05 2.26; Cl 0.54 2.79 2.48; Cl -2.79 -0.54 2.48; Si 1.40 1.27 -3.66; Si -1.27 -1.40 -3.66"}, "saddle of the hop": {"energy_over_the_lowest_site_eV": 1.989, "nearest_neighbours_A": "1 Si at 2.24, 1 Si at 2.28, 1 Si at 2.35, 1 Cl at 2.47", "height_over_the_clean_slab's_outermost_atom_A": -1.04, "most_displaced_atom_of_the_slab": "Cl, by 0.68 Å", "adatom's_Hirshfeld_moment_muB": 0.74, "cell's_moment_muB": 2.0, "highest_filled_and_lowest_empty_level_at_the_sampled_k_points_from_the_vacuum_eV": {"r²SCAN+rVV10": [-5.21, -4.76], "HSE06+D3(BJ)": [-5.38, -4.57]}, "adatom's_rough_share_of_the_motion_along_the_path": 0.35, "atoms_around_the_adatom_A": "Os 0.00 0.00 0.00; Si -1.52 -1.50 -0.69; Si -0.21 0.57 -2.20; Si 1.80 1.26 -0.84; Cl 1.29 1.63 1.34; Cl -1.82 -1.23 1.44; Si 0.68 -2.58 -0.69; Si 3.57 -0.28 -0.94; Si 2.45 -1.97 -2.12; Cl 1.25 -3.40 1.12; Si 1.13 -0.71 -3.61"}, "other site 1": {"energy_over_the_lowest_site_eV": 0.79, "nearest_neighbours_A": "1 Si at 2.21, 2 Si at 2.43, 1 Si at 2.45, 1 Si at 2.47", "height_over_the_clean_slab's_outermost_atom_A": -3.48, "most_displaced_atom_of_the_slab": "Si, by 0.56 Å", "adatom's_Bader_charge_e": -1.45, "adatom's_Hirshfeld_moment_muB": 0.0, "highest_filled_and_lowest_empty_level_at_the_sampled_k_points_from_the_vacuum_eV": {"r²SCAN+rVV10": [-5.74, -5.13]}, "atoms_around_the_adatom_A": "Os 0.00 0.00 0.00; Si 1.17 1.17 -1.46; Si 2.35 -0.34 0.48; Si -0.34 2.35 0.48; Si -1.64 -1.63 -0.81; Si -0.29 -0.29 -2.43; Si -0.18 -3.06 0.44; Si -3.06 -0.18 0.44; Si 1.64 -2.20 1.70; Si -2.20 1.64 1.70; Si 3.74 -1.56 -1.07; Si -1.56 3.74 -1.07"}, "other site 2": {"energy_over_the_lowest_site_eV": 1.15, "nearest_neighbours_A": "1 Si at 2.20, 1 Si at 2.27, 1 Si at 2.44, 1 Si at 2.56", "height_over_the_clean_slab's_outermost_atom_A": -2.4, "most_displaced_atom_of_the_slab": "Cl, by 0.99 Å, with its neighbours 1 Si at 2.16, 1 Os at 2.57 Å", "adatom's_Bader_charge_e": -1.42, "adatom's_Hirshfeld_moment_muB": 0.0, "highest_filled_and_lowest_empty_level_at_the_sampled_k_points_from_the_vacuum_eV": {"r²SCAN+rVV10": [-5.53, -4.9]}, "atoms_around_the_adatom_A": "Os 0.00 0.00 0.00; Si 2.07 -0.51 -0.53; Si 0.24 0.71 -2.14; Si 0.58 -2.27 0.69; Si -0.87 2.30 -0.70; Cl -1.68 0.28 1.93; Si -2.71 1.27 0.31; Si -0.97 -3.33 -0.72; Si -2.33 -1.95 -2.06; Si -1.07 -0.61 -3.53; Cl 0.26 -2.55 2.73; Si -3.71 -0.49 -0.86; Si 3.87 0.30 0.67; Si -0.10 4.15 0.54"}, "rearranged structure": {"energy_over_the_lowest_site_eV": -0.324, "place": "beneath the surface", "nearest_neighbours_A": "2 Si at 2.33, 2 Si at 2.42, 1 Si at 2.67, 4 Si at 2.68", "height_over_the_clean_slab's_outermost_atom_A": -3.25, "most_displaced_atom_of_the_slab": "Si, by 0.58 Å", "adatom's_Bader_charge_e": -1.49, "adatom's_Hirshfeld_moment_muB": 0.0, "highest_filled_and_lowest_empty_level_at_the_sampled_k_points_from_the_vacuum_eV": {"r²SCAN+rVV10": [-5.36, -4.97]}, "atoms_around_the_adatom_A": "Os 0.00 0.00 0.00; Si 1.23 -1.23 1.54; Si -1.23 1.23 1.54; Si 1.42 1.42 -1.35; Si -1.42 -1.42 -1.35; Si 2.67 0.03 0.19; Si -0.03 -2.67 0.19; Si 0.03 2.67 0.19; Si -2.67 -0.03 0.19; Si 0.00 0.00 -2.68; Cl -1.26 1.26 3.58; Cl 1.26 -1.26 3.58"}}, "in_the_other_searches": {"rev-vdW-DF2": {"lowest site": {"nearest_neighbours_A": "1 Si at 2.24, 4 Si at 2.45, 2 Si at 2.68", "size_of_the_adatom's_moment_muB": 0.0}, "saddle of the easiest hop": {"nearest_neighbours_A": "1 Si at 2.16, 1 Si at 2.30, 1 Si at 2.34", "size_of_the_adatom's_moment_muB": 0.0}}, "PBEsol": {"lowest site": {"nearest_neighbours_A": "2 Si at 2.28, 2 Si at 2.35, 1 Si at 2.40, 2 Si at 2.49", "size_of_the_adatom's_moment_muB": 0.0}, "saddle of the easiest hop": {"nearest_neighbours_A": "1 Si at 2.21, 1 Si at 2.33, 1 Si at 2.35, 1 Si at 2.53, 1 Cl at 2.56", "size_of_the_adatom's_moment_muB": 0.76}}}, "clean_surface": {"band_edges_on_a_Γ_centred_2x2_mesh_from_the_vacuum_eV": {"r²SCAN+rVV10": [-6.15, -4.9], "HSE06+D3(BJ)": [-6.49, -4.8]}, "the_same_at_the_k_points_of_the_adatom's_runs,_which_can_miss_the_edges": {"r²SCAN+rVV10": [-6.22, -4.71], "HSE06+D3(BJ)": [-6.55, -4.6]}}, "free_atom": {"moment_muB": {"r²SCAN+rVV10": 4.0, "rev-vdW-DF2": 4.0, "PBEsol": 4.0, "HSE06+D3(BJ)": 4.0}}, "notes_on_the_results": {"doubts": ["rev-vdW-DF2 converged on a lower saddle than the one given, which the search's last paths don't include, so it may have missed a lower route.", "PBEsol converged on a lower saddle than the one given, which the search's last paths don't include, so it may have missed a lower route.", "The search met a structure in which the atom has gone beneath the surface, or displaced or reacted with its atoms, and which is 0.32 eV lower in r²SCAN+rVV10, 0.28 eV lower in rev-vdW-DF2 and 0.44 eV lower in PBEsol. So any barriers are those of a metastable adatom, and the barrier to that structure, which wasn't calculated, may be lower.", "In r²SCAN+rVV10, rev-vdW-DF2 and PBEsol a path between sites that is lower than the hop leads down into a rearranged structure, on the corrected potential. It wasn't counted as a hop, so the atom may well sink or react before it hops, and no rates are given.", "At the lowest site the atom lies within the top layers, with six or more of their atoms around it, so it is no ordinary adatom.", "At the other site 2 an atom far from the adatom has moved by 0.4 Å, so its energy probably depends on the cell's size.", "For the saddle of the hop, the program warned in HSE06+D3(BJ) that D3's coefficients switch near this geometry, which affects the adsorption energy.", "In r²SCAN+rVV10, PBEsol and HSE06+D3(BJ) the spin differs between a site and its saddle. The barrier assumes that it changes freely, and a crossing of the two states elsewhere on the path could lie higher."]}, "run_times": ["r²SCAN+rVV10 relaxation of a clean slab (80 atoms): 61 s on 16 vCPUs (AMD EPYC).", "search for sites and paths on the learned potential PET-MAD-S v1.6.0 (81 atoms): 959 s on 8 vCPUs (AMD EPYC).", "r²SCAN+rVV10 single points that steer the search in the DFT code, 30 runs (81 atoms): 11 to 36 s each on one H100.", "search for sites and paths on the learned potential PET-MAD-S v1.6.0, corrected to the DFT points so far, 14 runs (81 atoms): 448 to 4,061 s each on 8 vCPUs (AMD EPYC, Intel Xeon).", "r²SCAN+rVV10 points that settle a minimum, and its search for lower states, in the DFT code, 11 runs (81 atoms): 30 to 86 s each on one H100.", "r²SCAN+rVV10 points that settle a saddle, and its search for lower states, in the DFT code, 14 runs (81 atoms): 34 to 169 s each on one H100.", "search for sites between the caps, on the learned potential PET-MAD-S v1.6.0 (81 atoms): 103 s on 16 vCPUs (AMD EPYC).", "search for sites between the caps, on the learned potential PET-OMat-S v1.0.0 (81 atoms): 89 s on 16 vCPUs (AMD EPYC).", "r²SCAN+rVV10 single point of a clean slab, with the search for lower states, in the DFT code (80 atoms): 138 s on 16 vCPUs (Intel Xeon).", "r²SCAN+rVV10 states of a free atom in the DFT code (1 atoms): 363 s on 8 vCPUs (AMD EPYC).", "r²SCAN+rVV10 single point of a clean slab, for its band edges, in the DFT code (80 atoms): 9 s on one H200.", "rev-vdW-DF2 relaxation of a clean slab, 2 runs (80 atoms): 29 to 65 s each on 16 vCPUs (AMD EPYC).", "rev-vdW-DF2 single point of a clean slab, with the search for lower states, in the DFT code (80 atoms): 61 s on 16 vCPUs (AMD EPYC).", "rev-vdW-DF2 states of a free atom in the DFT code (1 atoms): 53 s on 8 vCPUs (AMD EPYC).", "rev-vdW-DF2 points that settle a saddle, and its search for lower states, in the DFT code, 26 runs (81 atoms): 31 to 144 s each on one H100.", "rev-vdW-DF2 points that settle a minimum, and its search for lower states, in the DFT code, 15 runs (81 atoms): 33 to 90 s each on one H100.", "rev-vdW-DF2 single points that steer the search in the DFT code, 59 runs (81 atoms): 11 to 38 s each on one H100.", "search for sites and paths on the learned potential PET-MAD-S v1.6.0, corrected to the DFT points so far, 29 runs (81 atoms): 1,674 to 8,706 s each on 16 vCPUs (AMD EPYC, Intel Xeon).", "PBEsol relaxation of a clean slab, 2 runs (80 atoms): 17 to 48 s each on 16 vCPUs (AMD EPYC).", "PBEsol single point of a clean slab, with the search for lower states, in the DFT code (80 atoms): 51 s on 16 vCPUs (AMD EPYC).", "PBEsol states of a free atom in the DFT code (1 atoms): 35 s on 8 vCPUs (AMD EPYC).", "PBEsol points that settle a saddle, and its search for lower states, in the DFT code, 17 runs (81 atoms): 35 to 140 s each on one H100.", "PBEsol points that settle a minimum, and its search for lower states, in the DFT code, 9 runs (81 atoms): 29 to 57 s each on one H100.", "PBEsol single points that steer the search in the DFT code, 61 runs (81 atoms): 11 to 38 s each on one H100.", "HSE06+D3(BJ) single point of a clean slab, with the search for lower states, in the DFT code (80 atoms): 27 s on one H200.", "HSE06+D3(BJ) states of a free atom in the DFT code (1 atoms): 298 s on 8 vCPUs (AMD EPYC 9755).", "HSE06+D3(BJ) single point of a clean slab, for its band edges, in the DFT code (80 atoms): 8 s on one H200.", "HSE06+D3(BJ) single points, with the search for lower states, in the DFT code, 2 runs (81 atoms): 51 to 79 s each on one H100."]}